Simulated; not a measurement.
{"formula": "Ag3Zn2", "space_group": "Fdd2", "property": "optical response and colour of a metal", "method": {"name": "r²SCAN", "program": "dft", "known_error": "In our tests on 21 metals, its reflectance near 633 nm missed the measured one by 4 percentage points in the median, but by 19 to 28 in copper, TiN and AuAl₂, and in an earlier test by 38 in VN."}, "notes": ["The spectrum is that of independent particles, without local fields or spin–orbit coupling. The free electrons' damping isn't calculated, but taken as 0.1 eV. The transitions between bands are smeared by 0.1 eV, and their lifetimes, which would smooth peaks and dips, are left out.", "A reflectance is a flat surface's at normal incidence, and the colour is that of its mirror reflection in daylight. They and ε are means over polarisations. The film is free-standing and has that mean ε, and the sunlight is AM1.5G. The sphere is far smaller than the wavelength, and a value for a range is a mean over photon energy.", "r²SCAN puts the filled d bands of Ag too high, so any transitions from them begin too low, in a true metal by some tenths of an eV.", "The lowest plasmon is taken as the first energy at which ε₁ rises through zero with an ε₂ under 2, or under 5 if that zero is sharp."], "values": {"unscreened_plasma_energy_of_free_electrons_eV": 7.1, "least_unscreened_plasma_energy_over_polarisations_eV": 6.72, "polarisation_of_plasmon_and_onset": "none, as they are those of the mean ε", "lowest_plasmon_eV": null, "interband_onset_eV": null, "reflectance_percent": {"450 nm": 72, "550 nm": 75, "633 nm": 72, "650 nm": 72}, "permittivity_at_633_nm": {"ε1": -16, "ε2": 21}, "interband_ε2": {"0.5 eV": 38, "0.75 eV": 29, "1 eV": 35, "1.25 eV": 45, "1.5 eV": 24, "2 eV": 20, "3 eV": 7.5, "5 eV": 2.9}, "plasmonic_quality_−ε1/ε2_at_633_nm": 0.78, "colour_CIELAB": {"L*": 89, "a*": -2, "b*": 1, "C*": 3}, "sunlight_absorbed_by_an_opaque_piece_percent": 23, "daylight_through_a_10_nm_film_percent": 20, "width_of_hyperbolic_range_eV": 0.0, "absorption_of_a_small_sphere_in_water_um2_per_um3": {"400 to 700 nm": 13, "700 to 1350 nm": 3.0}, "mean_interband_ε2_from_800_to_2500_nm": 34}, "structure": {"cell": {"a": 9.481, "b": 13.327, "c": 5.066}, "sites": [["Ag", "8a", 0, 0, 0], ["Ag", "16b", 0.0461, 0.1015, 0.4892], ["Zn", "16b", 0.0261, 0.2026, 0.9495]], "relaxed_in": "r²SCAN", "starting_structure": "a calculated one from the Alexandria database"}, "ground_state": {"method": "r²SCAN", "program": "dft", "energy_above_hull_meV_per_atom": 22, "magnetic_order": "none"}, "notes_on_the_results": {"notes": ["The free electrons' plasma energy is 7.10 eV (7.2 along a, 7.4 along b and 6.7 along c). The mean ε₁ first rises through zero at 7.37 eV, but with an ε₂ of 2.4 that is too damped to count as a plasmon. With such a loss a zero counts only if its width is under a fifth of its energy, and this one's width is more than that energy. The mean ε has no plasmon up to 22 eV.", "Up to 8 eV, the mean ε₂ of the transitions between bands has a local peak of 46 at 1.2 eV. It is already over 1 at 0.3 eV, the lowest energy that is looked at, so no onset is given.", "At 633 nm, by axis, ε is −22 + 21i along a, −9.6 + 26i along b and −17 + 15i along c. Depending on the polarisation, it reflects 77% along a, 65% along b and 75% along c, a contrast of 11 points by the unrounded values.", "Between 0.5 and 5 eV, a small sphere of it in water absorbs with its most prominent peak at 4.92 eV, where its cross-section for each volume is 156 μm² per μm³ and ε is −2.5 + 2.8i for the polarisation that absorbs most. The sphere's plasmon needs ε₁ near −3.5 and a small ε₂.", "From 7.09 eV to 8 eV, the highest that is looked at, ε₁ is negative for one polarisation and positive for another. But to count as hyperbolic it has to be larger in size than ε₂ in both, and no such range is 0.05 eV wide. Within that stretch it comes nearest at 7.49 eV, where ε is 0.14 + 2.3i along a, 0.05 + 2.5i along b and −0.15 + 2.5i along c."]}, "run_times": {"this_property": ["r²SCAN single point with independent-particle optics (10 atoms, 480 k-points, 240-point k-mesh for the optics, 131 bands, k·p interpolation between the k-points): 2.8 min on 4 vCPUs (AMD EPYC)."]}}